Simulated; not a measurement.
{"formula": "Cs2SnI6", "space_group": "Fm-3m", "property": "the optical frequencies, with the atoms that move in each", "method": {"name": "lattice dynamics at Γ, starting from the crystal as relaxed in HSE06+D3", "program": "our DFT code", "run_in": "HSE06+D3", "as_run": ["Our DFT code calculated the vibrations at Γ by perturbation theory in HSE06+D3, for the relaxed crystal. The force constants come from a coarser k-mesh than usual, and are corrected by the change that r²SCAN shows between the two."], "in_general": "The harmonic frequencies at the zone centre of the primitive cell are calculated in the ground state's own method and magnetic order, for a metal or an insulator. They leave out the longitudinal shift, anharmonicity and the rest of the zone, so they can't show that a crystal is stable. Against 15 or more crystals' measurements, r²SCAN's and HSE06's highest frequency was typically 2 or 3% off, more if soft. Our DFT code gives the force constants, or VASP the forces on displaced atoms, from which our own scripts take them. The scripts impose the crystal's symmetry and the acoustic sum rule, and find the modes."}, "notes": ["Our DFT code calculated the vibrations at Γ by perturbation theory in HSE06+D3, for the relaxed crystal. The force constants come from a coarser k-mesh than usual, and are corrected by the change that r²SCAN shows between the two."], "caution": "Some of these results are doubtful; see the notes after them.", "values": {"lowest_optical_vibration_at_Γ_in_cm⁻¹": 17, "highest_vibration_at_Γ_without_the_longitudinal_shift_in_cm⁻¹": 171}, "structure": {"cell": {"a": 11.464}, "sites": [["Cs", "8c", 0.25, 0.25, 0.25], ["Sn", "4a", 0, 0, 0], ["I", "24e", 0.2481, 0, 0]], "relaxed_in": "HSE06+D3", "starting_structure": "a measured one from the Crystallography Open Database"}, "notes_on_the_results": {"notes": ["Optical vibrations at Γ in cm⁻¹, each with the element that has the largest share of its kinetic energy: 17 (×3, 100% I), 40 (×3, 92% Cs), 46 (×3, 74% Cs), 53 (×3, 100% I), 79 (×3, 92% I), 85 (×3, 82% I), 97 (×2, 100% I), 136 (100% I), 171 (×3, 68% Sn). In a polar crystal these are the transverse frequencies.", "The lowest frequency is too near zero to tell whether the crystal would distort, since for such a vibration a real one under 20 cm⁻¹ can't be told from an imaginary one.", "Each element's frequency in cm⁻¹, if one of its atoms moved in every primitive cell, all in step, with the other atoms held, as a root mean square over sites and directions: Cs 43, Sn 146 and I 79. The root mean square of all the frequencies at Γ, with the three acoustic ones as zero, is 83 cm⁻¹."], "on_the_method": {"caveats": ["The lowest frequency is too near zero to tell whether the crystal would distort, since for such a vibration a real one under 20 cm⁻¹ can't be told from an imaginary one."]}}, "run_times": {"this_calculation": ["Our DFT code, HSE06+D3 DFPT Γ-point phonons with their ground state (9 atoms, 3×3×3 k-mesh): 2.2 min on 32 vCPUs (Intel Xeon).", "Our DFT code, r²SCAN DFPT Γ-point phonons with their ground state (9 atoms, 3×3×3 k-mesh): 54 s on 4 vCPUs (Intel Xeon).", "Our DFT code, r²SCAN DFPT Γ-point phonons with their ground state (9 atoms, 5×5×5 k-mesh): 98 s on 16 vCPUs (Intel Xeon).", "Together these used 1.7 vCPU-hours."]}}